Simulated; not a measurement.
{"material": "Au(001) on ZrO₂(001) (tetragonal zirconia structure)", "family": "metal films on oxides and halides", "design": {"metal": "Au(001)", "substrate": "t-ZrO2(001)"}, "interface": "Au(001) on ZrO₂(001) (tetragonal zirconia structure)", "metal_structure": "fcc", "model": "A clean film on a clean face, at 0 K. It is strained to a common cell with at least six of its atoms to a layer, and never to a smaller one or a multiple of that, even where the two lattices match, so it usually meets the face at many different sites. The work of adhesion is the work to part them, or twice the metal's surface energy if that is less. The contact angle follows from it by the Young–Dupré equation.", "method": "r²SCAN+rVV10 with PAW at 450 eV, in the DFT code. The learned potential PET-MAD searched for the face's reconstruction and the film's placing, and DFT relaxed the lowest that it found, with the ceramic's lower half held and the film's outer layers rigid. There is no dipole correction. Each material's crystal and surface energy, and an insulator's band edges, were calculated once beforehand, and aren't among this design's timed runs.", "check_against_measurements": {"summary": "The work of adhesion was compared with published wetting, mostly read at second hand (Harding 1970, Ogino 1973, Li 1992, Gladkikh 2015, and others). Nearly all is of liquid drops, whose works were divided by 0.78, the median ratio of the liquids' measured tensions to the calculated surface energies. On 46 pairs, changes were 0.73 J/m² off, against 0.84 for predicting none, but changes of substrate alone were no better than predicting none, and Fe, Co and Ni on silica came out about 1 J/m² too low. So the least change is supported only for a change of metal. A single contact angle, fitted to all pairs, does better, at 0.60. Pairs that reacted in the laboratory were left out, though some are allowed here, such as Ti on MgO. The angle was not scored, and the height and the barrier are unchecked. Three pairs that were found later, on Y₂O₃ and BaTiO₃, were missed by 0.4 to 0.6 J/m², and leave those figures nearly as they are. Only 16 of the listed crystals were compared, so the rest are unchecked, as are films of Sb, Bi and compounds.", "properties": {"work of adhesion": {"bar": "missed, with an error in a change of 0.73 J/m² where at most 0.45 was allowed, and 73% of signs right where 80% were needed", "least_change_taken_as_resolved": "0.8 J/m²"}}, "failed": {"a work of adhesion's change between two substrates": "an error in a change of 0.68 J/m², against a bar of 0.45 and 0.60 for predicting no change"}}, "work_of_adhesion_J_per_m2": 0.65, "work_to_part_J_per_m2": 0.65, "work_to_part_before_sides_relax_J_per_m2": 0.71, "work_to_part_by_PET_MAD_J_per_m2": 0.24, "given_back_as_sides_relax_J_per_m2": {"film": 0.02, "ceramic": 0.04}, "contact_angle_degrees": 122, "metal_surface_energy_J_per_m2": 1.39, "ceramic_surface_energy_mean_of_both_faces_J_per_m2": 1.67, "first_layer_above_highest_ceramic_atom_angstrom": 2.24, "first_layer_to_nearest_ceramic_atom": {"Au–O": {"least_angstrom": 2.41, "mean_angstrom": 2.72, "film_atoms": 8, "film_atoms_near_the_least": 4, "near_means_within_angstrom": 0.35}, "Au–Zr": {"least_angstrom": 3.18, "mean_angstrom": 3.5, "film_atoms": 8, "film_atoms_near_the_least": 4, "near_means_within_angstrom": 0.35}}, "in_the_top_angstrom_of_a_cell_of_the_bare_face": "1 O and 1 Zr", "area_angstrom2": 64.6, "film_principal_strains": [-0.0201, -0.0201], "angle_as_laid_between_film_shortest_in_plane_bond_and_face_shortest_repeat_degrees": 18.4, "k_mesh": [3, 3, 1], "electron_barrier_with_HSE06_edges_eV": 1.48, "ceramic_HSE06_gap_on_its_mesh_eV": 5.71, "barrier_range_over_the_middle_atoms_eV": 0.27, "barrier_definition": "The bulk's HSE06 conduction edge, lined up on the electrostatic potential at the slab's middle atoms, less the slab's r²SCAN+rVV10 Fermi level. The range is the span of those atoms' line-ups. That span is between single sites of a thin, relaxed slab, and isn't the mean's error. In 173 test designs the innermost atoms alone moved the mean by at most about 0.25 eV.", "bulk_HSE06_and_r2SCAN_edges_seconds_on_16_CPUs": 43, "structure_relaxed_by_PET_MAD": {"cell_angstrom": [[3.593, 7.187, 0.0], [-7.187, 3.593, 0.0], [0.0, 0.0, 29.61]], "elements": ["O", "O", "O", "O", "O", "Zr", "Zr", "Zr", "Zr", "Zr", "O", "O", "O", "O", "O", "O", "O", "O", "O", "O", "Zr", "Zr", "Zr", "Zr", "Zr", "O", "O", "O", "O", "O", "O", "O", "O", "O", "O", "Zr", "Zr", "Zr", "Zr", "Zr", "O", "O", "O", "O", "O", "O", "O", "O", "O", "O", "Zr", "Zr", "Zr", "Zr", "Zr", "O", "O", "O", "O", "O", "Au", "Au", "Au", "Au", "Au", "Au", "Au", "Au", "Au", "Au", "Au", "Au", "Au", "Au", "Au", "Au", "Au", "Au", "Au", "Au", "Au", "Au", "Au", "Au", "Au", "Au", "Au", "Au", "Au", "Au", "Au", "Au"], "positions_angstrom": [[-1.832, 3.592, 5.5], [-1.832, 7.185, 5.5], [-5.426, 3.592, 5.5], [1.761, 3.592, 5.5], [1.761, 7.185, 5.5], [-3.631, 3.592, 6.444], [-3.631, 7.185, 6.444], [3.556, 7.185, 6.444], [-0.037, 3.592, 6.444], [-0.037, 7.185, 6.444], [-3.624, 5.389, 7.387], [-3.624, 8.982, 7.387], [-0.031, 1.795, 7.387], [-0.031, 5.389, 7.387], [-0.031, 8.982, 7.387], [-1.818, 3.592, 8.101], [-1.818, 7.186, 8.101], [-5.412, 3.592, 8.101], [1.775, 3.592, 8.101], [1.775, 7.186, 8.101], [-1.796, 5.389, 9.085], [-1.796, 8.983, 9.085], [-5.389, 5.389, 9.085], [1.798, 5.389, 9.085], [-1.796, 1.796, 9.085], [-3.594, 5.39, 10.118], [-3.594, 8.984, 10.118], [-0.0, 1.797, 10.118], [-0.0, 5.39, 10.118], [-3.594, 1.797, 10.118], [-1.798, 3.597, 10.768], [-1.802, 7.189, 10.769], [-5.394, 3.598, 10.769], [1.794, 3.596, 10.762], [1.793, 7.19, 10.769], [-3.588, 3.601, 11.728], [-3.593, 7.198, 11.732], [-3.59, 10.793, 11.731], [0.007, 3.603, 11.729], [0.001, 7.201, 11.731], [-3.672, 5.396, 12.734], [-3.678, 8.994, 12.734], [-0.082, 1.806, 12.732], [-0.077, 5.4, 12.738], [-0.094, 8.994, 12.72], [-1.896, 3.6, 13.492], [-1.887, 7.196, 13.49], [-5.485, 3.601, 13.494], [1.711, 3.602, 13.463], [1.702, 7.205, 13.49], [-1.85, 5.399, 14.394], [-1.851, 8.994, 14.4], [-5.426, 5.405, 14.383], [1.736, 5.401, 14.373], [-1.841, 1.809, 14.406], [-3.637, 5.458, 15.356], [-3.684, 8.986, 15.352], [-0.025, 1.851, 15.345], [-0.056, 5.369, 15.36], [-0.06, 8.988, 15.313], [0.011, 4.69, 17.751], [0.93, 1.972, 17.758], [-3.558, 6.484, 17.758], [-2.649, 3.757, 17.77], [-1.807, 1.077, 17.764], [2.722, 5.618, 17.743], [-5.341, 2.92, 17.765], [-0.914, 7.421, 17.776], [0.933, 6.478, 19.881], [1.816, 3.798, 19.851], [-2.684, 8.281, 19.892], [-1.769, 5.593, 19.9], [-0.864, 2.906, 19.886], [0.022, 0.201, 19.908], [-4.474, 4.705, 19.896], [-3.568, 1.999, 19.925], [0.028, 4.697, 22.059], [0.926, 2.002, 22.059], [-3.566, 6.494, 22.059], [-2.668, 3.798, 22.059], [-1.769, 1.103, 22.059], [2.723, 5.595, 22.059], [-5.363, 2.9, 22.059], [-0.871, 7.392, 22.059], [0.926, 6.494, 24.11], [1.824, 3.798, 24.11], [-2.668, 8.29, 24.11], [-1.769, 5.595, 24.11], [-0.871, 2.9, 24.11], [0.028, 0.205, 24.11], [-4.464, 4.697, 24.11], [-3.566, 2.002, 24.11]]}, "structure_relaxed_by_DFT": {"cell_angstrom": [[3.593, 7.187, 0.0], [-7.187, 3.593, 0.0], [0.0, 0.0, 29.61]], "elements": ["O", "O", "O", "O", "O", "Zr", "Zr", "Zr", "Zr", "Zr", "O", "O", "O", "O", "O", "O", "O", "O", "O", "O", "Zr", "Zr", "Zr", "Zr", "Zr", "O", "O", "O", "O", "O", "O", "O", "O", "O", "O", "Zr", "Zr", "Zr", "Zr", "Zr", "O", "O", "O", "O", "O", "O", "O", "O", "O", "O", "Zr", "Zr", "Zr", "Zr", "Zr", "O", "O", "O", "O", "O", "Au", "Au", "Au", "Au", "Au", "Au", "Au", "Au", "Au", "Au", "Au", "Au", "Au", "Au", "Au", "Au", "Au", "Au", "Au", "Au", "Au", "Au", "Au", "Au", "Au", "Au", "Au", "Au", "Au", "Au", "Au", "Au"], "positions_angstrom": [[-1.832, 3.592, 5.5], [-1.832, 7.185, 5.5], [-5.426, 3.592, 5.5], [1.761, 3.592, 5.5], [1.761, 7.185, 5.5], [-3.631, 3.592, 6.444], [-3.631, 7.185, 6.444], [3.556, 7.185, 6.444], [-0.037, 3.592, 6.444], [-0.037, 7.185, 6.444], [-3.624, 5.389, 7.387], [-3.624, 8.982, 7.387], [-0.031, 1.795, 7.387], [-0.031, 5.389, 7.387], [-0.031, 8.982, 7.387], [-1.818, 3.592, 8.101], [-1.818, 7.186, 8.101], [-5.412, 3.592, 8.101], [1.775, 3.592, 8.101], [1.775, 7.186, 8.101], [-1.796, 5.389, 9.085], [-1.796, 8.983, 9.085], [-5.389, 5.389, 9.085], [1.798, 5.389, 9.085], [-1.796, 1.796, 9.085], [-3.594, 5.39, 10.118], [-3.594, 8.984, 10.118], [0.0, 1.797, 10.118], [0.0, 5.39, 10.118], [-3.594, 1.797, 10.118], [-1.795, 3.594, 10.742], [-1.801, 7.19, 10.734], [-5.393, 3.596, 10.745], [1.797, 3.595, 10.727], [1.793, 7.191, 10.74], [-3.589, 3.589, 11.732], [-3.596, 7.196, 11.733], [-3.598, 10.792, 11.734], [0.01, 3.593, 11.73], [-0.009, 7.207, 11.73], [-3.614, 5.39, 12.713], [-3.624, 8.994, 12.708], [-0.01, 1.802, 12.707], [-0.022, 5.4, 12.712], [-0.028, 8.991, 12.695], [-1.84, 3.591, 13.46], [-1.824, 7.199, 13.43], [-5.418, 3.59, 13.468], [1.772, 3.597, 13.4], [1.785, 7.21, 13.451], [-1.817, 5.4, 14.359], [-1.843, 8.986, 14.407], [-5.379, 5.401, 14.36], [1.749, 5.396, 14.335], [-1.811, 1.803, 14.421], [-3.589, 5.513, 15.306], [-3.685, 8.897, 15.294], [0.036, 1.9, 15.284], [-0.029, 5.354, 15.301], [-0.04, 8.914, 15.254], [0.013, 4.65, 17.601], [0.98, 1.965, 17.562], [-3.541, 6.503, 17.592], [-2.619, 3.724, 17.52], [-1.797, 1.064, 17.515], [2.694, 5.632, 17.572], [-5.336, 2.927, 17.468], [-0.919, 7.413, 17.557], [0.934, 6.494, 19.663], [1.825, 3.781, 19.656], [-2.664, 8.294, 19.66], [-1.769, 5.582, 19.68], [-0.876, 2.876, 19.667], [0.035, 0.194, 19.689], [-4.463, 4.666, 19.657], [-3.57, 1.996, 19.694], [0.027, 4.685, 21.798], [0.925, 1.99, 21.798], [-3.566, 6.482, 21.798], [-2.668, 3.787, 21.798], [-1.77, 1.092, 21.798], [2.722, 5.584, 21.798], [-5.363, 2.888, 21.798], [-0.871, 7.38, 21.798], [0.925, 6.482, 23.849], [1.824, 3.787, 23.849], [-2.668, 8.279, 23.849], [-1.77, 5.584, 23.849], [-0.871, 2.888, 23.849], [0.027, 0.193, 23.849], [-4.465, 4.685, 23.849], [-3.566, 1.99, 23.849]]}, "run_times": ["search of a film's placings with PET-MAD (92 atoms): 81 s on 16 vCPUs (AMD EPYC).", "r²SCAN+rVV10 relaxation of a slab, 5 runs (32 to 92 atoms): 32 to 342 s each on 16 vCPUs (AMD EPYC, Intel Xeon).", "r²SCAN+rVV10 levels of a slab (92 atoms): 69 s on 16 vCPUs (Intel Xeon)."]}